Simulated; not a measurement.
{"fragment": "SiH2N(CH3)2", "formula": "SiC2H8N", "face": "δ-Ni₂Si(100)", "about": "Part of a network of reactions for the thermal atomic layer deposition of Ni2Si on itself. The slab was cut from the crystal at rev-vdW-DF2's lattice (a = 5.016, b = 3.715, c = 7.040 Å), and is 6.9 Å thick, with its lowest 44% of atoms held and Ni outermost. In rev-vdW-DF2 it had the lowest surface energy, by only 1 to 3%, of 57 endings of 9 low-index faces that aren't polar, each in its smallest cell, at chemical potentials midway between those of the film's equilibria with its two neighbouring solids. In rev-vdW-DF2's tests of this slab with Cl, CO and an adatom, a finer k-mesh than the energies' moved an energy of adsorption by up to 0.007 eV (0.5%), a wider cell (where the site was the same) by 0.009 eV (0.7%), and more held layers by 0.07 eV (5.0%), where the percentages are of those energies' mean size. The film is taken to be this form of the crystal, though it may grow in another, or be amorphous.", "method": "Plane-wave PAW DFT. rev-vdW-DF2 made the structures and vibrations, from starts that learned potentials proposed, and r²SCAN+rVV10, optB88-vdW and RPBE are single points on those structures. optB88-vdW is close kin to rev-vdW-DF2, so their agreement shows little, and RPBE has no dispersion, so it binds large fragments too weakly. A star marks what is adsorbed. Each fragment is alone in its cell on a clean face, where a film that grows is crowded and rough. Energies are electronic, with no zero-point energy unless they say so. The slab is Ni48Si24, with its lowest 32 atoms held, in a cell of 1.05 nm² by 25 Å, with a dipole correction. Its k-mesh is 2×2 shifted for structures and 3×3 for energies, which are extrapolated from a Gaussian smearing of 0.2 eV. Each energy had a search for lower electronic states. rev-vdW-DF2's also tested for a magnet, and the other methods have spin only where it found one. Free molecules and solids were relaxed in rev-vdW-DF2 too, in cells and meshes of their own, and each method has one cutoff for them and the slab. Atoms count as bonded within 1.22 times the sum of their covalent radii plus 0.1 Å, and hollows of different stacking aren't told apart. Wavenumbers are with the slab held still, so by the reduced mass the stretch of a bond to one of its atoms is too low, by up to about half where that atom is much the lighter.", "search": "The learned potential PET-MAD relaxed 112 starts, which were made by docking it at random sites. It then tried 64 changes to the lowest. Another learned potential relaxed 144 more starts. DFT relaxed 4 of the proposed structures.", "known_errors": ["Against 9 binding energies of H, O and small molecules on Ru, Rh and Ir, derived from measurements, the mean absolute error was 0.33 eV (29% of the mean size) in rev-vdW-DF2, 0.49 (43%) in r²SCAN+rVV10, 0.33 (29%) in optB88-vdW and 0.29 (25%) in RPBE. In rev-vdW-DF2, all of them were too strong. RPBE's error is mostly that of NH₃ and two alkanes, which it binds too weakly or not at all. In rev-vdW-DF2, 7 differences between them of over 0.2 eV (0.61 on average) were 25% off, and 100% had the right sign. So rev-vdW-DF2 missed our pass mark (0.2 eV and 25%, with differences under 50% off and 85% right in sign). Trends between faces are barely tested. No measured case had a halogen, a precursor or a large ligand, or was on Mo or a compound.", "A random 75 early fragments were searched again, about three times as hard and from another seed. In rev-vdW-DF2 that found a state over 0.1 eV lower (3% of a mean formation energy) in 6 of them, by at most 0.8 eV. The larger ones among them had had about 50 to 65 starts on PET-MAD, where later ones have 112."], "first_starts_that_became_something_else_on_PET-MAD": {"SiHN(CH3)2* + H*": 2}, "formation_energy_eV": {"reaction": "2 CH4(g) + NH3(g) + SiH4(g) → SiH2N(CH3)2* + 3.5 H2(g)", "rev-vdW-DF2": -0.81, "r²SCAN+rVV10": -0.95, "optB88-vdW": -0.65, "RPBE": 0.67, "range": "1.62 eV, 210% of their mean size (0.30 eV without RPBE)", "signs": "differ, but only by RPBE's"}, "in_rev-vdW-DF2": {"bonded": "Si to 3 Ni; H to 1 Ni (×2)", "bonds_to_the_slab_Å": {"Si10–Ni(s)": [2.22, 2.22, 2.49], "H11–Ni(s)": [1.6], "H12–Ni(s)": [1.6]}, "own_bonds_Å": {"C1–N5": 1.46, "N5–C6": 1.46, "N5–Si10": 1.71, "Si10–H11": 1.69, "Si10–H12": 1.69}, "bader_charge_e": 0.27, "bader_charges_e": {"C1": 0.34, "N5": -1.45, "C6": 0.34, "Si10": 1.92}, "work_function_eV": {"clean": 4.95, "with_it": 4.39}, "d_band_centre_of_the_bonded_atoms_when_clean_eV": -1.52, "largest_move_of_a_slab_atom_Å": 0.35, "wavenumbers_cm-1": "65 73 99 142 188 211 224 228 294 378 388 512 538 675 975 1048 1050 1074 1085 1124 1159 1269 1394 1418 1419 1431 1438 1460 1540 1556 2872 2878 2935 2939 3008 3008", "poses_and_their_eV_above_it_on_the_structures_mesh": [["Si to 3 Ni; H to 1 Ni (×2)", 0.0], ["N to 1 Ni; Si to 3 Ni; H to 1 Ni", 0.04], ["Si to 2 Ni and 1 Si; H to 1 Ni (×2)", 0.24], ["N to 1 Ni; Si to 2 Ni and 1 Si; H to 1 Ni", 0.28]], "structure_Å": "C1 0.00 0.00 2.78; H2 -0.25 1.02 2.47; H3 -0.77 -0.68 2.36; H4 -0.05 -0.05 3.88; N5 1.33 -0.36 2.32; C6 1.77 -1.68 2.78; H7 1.72 -1.73 3.88; H8 1.13 -2.48 2.36; H9 2.81 -1.87 2.47; Si10 2.18 0.53 1.12; H11 3.79 0.32 1.59; H12 1.88 2.12 1.59; Ni(s) 2.01 0.35 -1.36; Ni(s) 4.01 -0.15 0.07; Ni(s) 1.41 2.32 0.07"}, "run_times": ["a search for a fragment's poses with the learned potential PET-MAD (84 atoms): 355 s on 16 vCPUs (AMD EPYC).", "relaxations with a learned potential, and not DFT (84 atoms): 22 s on one shared H100.", "rev-vdW-DF2 relaxation of a slab, 5 runs (72 to 84 atoms): 23 to 155 s each on 16 vCPUs (AMD EPYC).", "rev-vdW-DF2 single point on a slab, with a search for lower electronic states, 4 runs (72 to 84 atoms): 17 to 280 s each on 16 vCPUs (AMD EPYC).", "r²SCAN+rVV10 single point on a slab, with a search for lower electronic states, 2 runs (72 to 84 atoms): 100 to 129 s each on 16 vCPUs (AMD EPYC).", "optB88-vdW single point on a slab, with a search for lower electronic states, 2 runs (72 to 84 atoms): 37 to 58 s each on 16 vCPUs (AMD EPYC).", "RPBE single point on a slab, with a search for lower electronic states, 2 runs (72 to 84 atoms): 30 to 80 s each on 16 vCPUs (AMD EPYC, Intel Xeon).", "rev-vdW-DF2 force constants of an adsorbate by finite differences in the DFT code, 2 runs (84 atoms): 566 to 1,344 s each on 16 vCPUs (AMD EPYC, Intel Xeon)."]}